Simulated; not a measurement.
{"formula": "BaZn2Sn2O7", "space_group": "I4/mmm", "property": "phonon spectrum", "method": {"name": "harmonic phonons by finite displacements in r²SCAN", "program": "The DFT code for the forces and phonopy 4.13 for the interpolation, with our own scripts for the force constants and sums", "known_error": "In our tests of r²SCAN on insulators without moments, the highest optical frequency at Γ, without any longitudinal shift, was typically 1.3% from the measured one (91 crystals) and the entropy at 298 K 1.2% (62), with nine in ten within about 6 and 4%, but one soft polar mode was 30% too low."}, "notes": ["The force constants are from frozen waves at 4 distinct wavevectors, on a superlattice that is at least 8 Å across.", "The LO–TO splitting is from Born charges and ε∞ found by perturbation theory with r²SCAN.", "The optical frequencies at Γ are without the shift of the longitudinal modes.", "On a superlattice under 10 Å across the displacements may be off by 5% or more, since it has few of the long waves on which they rest.", "The sums over the modes are given whether or not the crystal survives to each temperature, and leave out anharmonicity and thermal expansion.", "An instability between the calculated wavevectors could be missed, as could a weak one to a uniform strain.", "The Debye temperature is that of a Debye spectrum with the same mean frequency, and can lie far from the usual one, which rests on the sound waves.", "The dispersion's lines are in the reciprocal axes of the conventional cell, and run from Γ up to the wave that doubles the primitive cell. A point with * is interpolated, which is least sure for the lowest branches, and can make a real mode imaginary. At ζ = 0 the longitudinal modes have their shift for that direction. On a superlattice under 10 Å across, a low mode with * can be off by half or more, as one was in our test of HfVGe.", "Wavevectors q are in the reciprocal axes of the conventional cell.", "The values leave out spin–orbit coupling.", "The remaining notes are on the crystal's structure and ground state.", "The gap of an oxide of Zn, Cd, In or tetravalent Sn in r²SCAN is often half the real one."], "values": {"has_imaginary_modes": false, "highest_frequency_cm-1": 775, "optical_frequencies_at_gamma_cm-1": [103, 103, 112, 112, 112, 116, 145, 145, 171, 196, 196, 209, 224, 224, 250, 251, 251, 253, 261, 261, 287, 360, 360, 416, 452, 452, 558, 569, 603, 603, 608, 608, 736], "highest_longitudinal_frequency_at_gamma_cm-1": 775, "frequencies_at_zone_boundary_cm-1": {"q = (0, 0, 1)": [58, 58, 70, 70, 91, 115, 123, 125, 125, 144, 144, 154, 195, 195, 224, 224, 235, 249, 255, 255, 257, 257, 267, 359, 359, 406, 426, 452, 452, 552, 604, 604, 607, 607, 613, 774], "q = (1/2, 1/2, 0)": [58, 70, 82, 92, 102, 109, 126, 128, 136, 153, 155, 166, 200, 200, 221, 235, 238, 263, 276, 281, 297, 317, 320, 347, 351, 352, 371, 467, 468, 502, 521, 534, 534, 626, 715, 756], "q = (1/2, 0, 1/2)": [70, 87, 96, 98, 113, 121, 125, 130, 145, 175, 176, 189, 202, 210, 217, 224, 230, 243, 268, 274, 276, 296, 313, 322, 398, 411, 412, 447, 456, 534, 546, 604, 607, 608, 675, 748]}, "dispersion_cm-1": {"(ζ, 0, 0)": {"ζ = 0": [0, 0, 0, 103, 106, 112, 113, 113, 116, 145, 149, 171, 196, 196, 209, 224, 232, 250, 251, 253, 261, 261, 287, 301, 360, 416, 452, 452, 467, 558, 569, 603, 608, 608, 694, 736], "ζ = 1/2*": [70, 87, 96, 101, 110, 113, 125, 139, 144, 175, 177, 191, 196, 212, 215, 225, 229, 243, 268, 274, 283, 288, 316, 321, 398, 411, 412, 447, 456, 533, 546, 604, 607, 608, 675, 748], "ζ = 1": [58, 58, 70, 70, 91, 115, 123, 125, 125, 144, 144, 154, 195, 195, 224, 224, 235, 249, 255, 255, 257, 257, 267, 359, 359, 406, 426, 452, 452, 552, 604, 604, 607, 607, 613, 774]}, "(ζ, ζ, 0)": {"ζ = 0": [0, 0, 0, 103, 106, 112, 113, 113, 116, 145, 149, 171, 196, 196, 209, 224, 232, 250, 251, 253, 261, 261, 287, 301, 360, 416, 452, 452, 467, 558, 569, 603, 608, 608, 694, 736], "ζ = 1/4*": [67, 76, 89, 104, 106, 118, 134, 152, 152, 163, 169, 182, 201, 208, 216, 227, 237, 239, 241, 255, 276, 294, 313, 323, 350, 386, 392, 483, 494, 527, 551, 559, 563, 624, 708, 752], "ζ = 1/2": [58, 70, 82, 92, 102, 109, 126, 128, 136, 153, 155, 166, 200, 200, 221, 235, 238, 263, 276, 281, 297, 317, 320, 347, 351, 352, 371, 467, 468, 502, 521, 534, 534, 626, 715, 756]}, "(0, 0, ζ)": {"ζ = 0": [0, 0, 0, 103, 103, 113, 113, 116, 131, 145, 145, 196, 196, 209, 218, 224, 224, 250, 251, 251, 253, 261, 261, 360, 360, 415, 416, 452, 452, 558, 603, 603, 608, 608, 608, 775], "ζ = 1/2*": [33, 33, 55, 89, 89, 115, 121, 121, 129, 145, 145, 178, 195, 195, 224, 224, 240, 240, 253, 253, 259, 259, 263, 360, 360, 409, 423, 452, 452, 555, 604, 604, 608, 608, 610, 774], "ζ = 1": [58, 58, 70, 70, 91, 115, 123, 125, 125, 144, 144, 154, 195, 195, 224, 224, 235, 249, 255, 255, 257, 257, 267, 359, 359, 406, 426, 452, 452, 552, 604, 604, 607, 607, 613, 774]}}, "density_of_states": {"bin_width_cm-1": 40, "percent_of_modes": [0, 5, 11, 10, 9, 12, 11, 7, 3, 5, 2, 4, 3, 7, 3, 4, 1, 2, 2, 0]}, "mean_frequency_cm-1": 303, "mean_frequency_by_element_cm-1": {"Ba": 103, "Zn": 172, "Sn": 216, "O": 394}, "debye_temperature_of_the_mean_frequency_K": 582, "widest_gap_cm-1": 21, "branch_groups": [{"branches": 35, "range_cm-1": [0, 715], "kinetic_energy_percent": {"O": 57, "Sn": 17, "Zn": 17}}, {"branches": 1, "range_cm-1": [736, 775], "kinetic_energy_percent": {"O": 97}}], "zero_point_energy_meV_per_atom": 56.4, "vibrational_free_energy_meV_per_atom": {"50 K": 56, "100 K": 54, "200 K": 43, "298 K": 23, "600 K": -76, "1000 K": -264}, "vibrational_entropy_J_per_K_mol_atoms": {"50 K": 1.7, "100 K": 6.3, "200 K": 15.6, "298 K": 23.1, "600 K": 38.6, "1000 K": 50.9}, "isochoric_heat_capacity_J_per_K_mol_atoms": {"50 K": 3.8, "100 K": 9.9, "200 K": 17.0, "298 K": 20.3, "600 K": 23.5, "1000 K": 24.4}, "isochoric_specific_heat_at_298_K_J_per_g_K": 0.395, "mean_on_site_force_constant_N_per_m": {"Ba": 101, "Zn": 137, "Sn": 419, "O": 177}, "rms_displacement_along_one_axis_at_298_K_Å": {"Ba": 0.082, "Zn": 0.083, "Sn": 0.056, "O": 0.09}, "rms_displacement_along_one_axis_at_0_K_Å": {"Ba": 0.036, "Zn": 0.043, "Sn": 0.029, "O": 0.06}, "rms_displacement_by_axis_at_298_K_Å": {"Ba": {"c": 0.093, "perpendicular to c": 0.075}, "Zn": {"c": 0.103, "perpendicular to c": 0.07}, "Sn": {"c": 0.052, "perpendicular to c": 0.058}, "O": {"c": 0.096, "perpendicular to c": 0.087}}}, "structure": {"cell": {"a": 4.156, "c": 17.29}, "sites": [["Ba", "2a", 0, 0, 0], ["Zn", "4d", 0, 0.5, 0.25], ["Sn", "4e", 0, 0, 0.3831], ["O", "2b", 0, 0, 0.5], ["O", "4e", 0, 0, 0.2649], ["O", "8g", 0, 0.5, 0.1212]], "relaxed_in": "r²SCAN", "starting_structure": "a calculated one from the Alexandria database"}, "ground_state": {"method": "r²SCAN", "program": "dft", "energy_above_hull_meV_per_atom": 75, "magnetic_order": "none"}, "notes_on_the_results": {"notes": ["The zone's boundary is listed only where a wave doubles the cell. The softest mode there has 49% of its kinetic energy on Ba and 40% on Sn, and moves the atoms mostly perpendicular to c. Ba moves furthest."]}, "run_times": {"this_property": ["r²SCAN single point (12 atoms, 200 k-points): 11 s on 4 vCPUs (Intel Xeon).", "r²SCAN single point, 36 runs: from 7 s (12 atoms, 200 k-points) to 39 s (24 atoms, 100 k-points) on 16 vCPUs, summing to 12 min.", "r²SCAN DFPT permittivity and Born charges with their ground state (12 atoms, 100 k-points, further k-points of its own for the field's response): 13 s on 16 vCPUs (Intel Xeon).", "phonopy, phonon spectrum and thermal properties from given force constants (12 atoms): 4 s on 4 vCPUs (AMD EPYC).", "phonopy, phonon density of states from given force constants (12 atoms): 3 s on 4 vCPUs (AMD EPYC).", "phonopy, phonon dispersion from given force constants (12 atoms): 2 s on 4 vCPUs (AMD EPYC).", "Together these used 3.2 vCPU-hours."]}}